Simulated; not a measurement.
{"formula": "Hf4Ni3P8", "space_group": "P-4m2", "property": "optical response and colour of a metal", "method": {"name": "r²SCAN", "program": "dft", "known_error": "In our tests on 21 metals, its reflectance near 633 nm missed the measured one by 4 percentage points in the median, but by 19 to 28 in copper, TiN and AuAl₂, and in an earlier test by 38 in VN."}, "notes": ["The spectrum is that of independent particles, without local fields or spin–orbit coupling. The free electrons' damping isn't calculated, but taken as 0.1 eV. The transitions between bands are smeared by 0.1 eV, and their lifetimes, which would smooth peaks and dips, are left out.", "A reflectance is a flat surface's at normal incidence, and the colour is that of its mirror reflection in daylight. They and ε are means over polarisations. The film is free-standing and has that mean ε, and the sunlight is AM1.5G. The sphere is far smaller than the wavelength, and a value for a range is a mean over photon energy.", "The lowest plasmon is taken as the first energy at which ε₁ rises through zero with an ε₂ under 2, or under 5 if that zero is sharp. The strongest peak of energy loss can lie far higher. Over 8 eV ε₁ often grazes zero, so the plasmon can be many eV wide, and another zero could have counted. Its energy hasn't been tested against measurement."], "structure": {"cell": {"a": 3.572, "c": 17.369}, "sites": [["Hf", "2g", 0, 0.5, 0.1373], ["Hf", "2g", 0, 0.5, 0.6278], ["Ni", "1a", 0, 0, 0], ["Ni", "1b", 0.5, 0.5, 0], ["Ni", "1c", 0.5, 0.5, 0.5], ["P", "2e", 0, 0, 0.2545], ["P", "2f", 0.5, 0.5, 0.2544], ["P", "2g", 0, 0.5, 0.4282], ["P", "2g", 0, 0.5, 0.9198]], "relaxed_in": "r²SCAN", "starting_structure": "a calculated one, made by putting other elements into a structure from the Materials Project or the Crystallography Open Database and relaxing it with the learned potential PET-OMat"}, "values": {"unscreened_plasma_energy_of_free_electrons_eV": 4.07, "least_unscreened_plasma_energy_over_polarisations_eV": 1.77, "polarisation_of_plasmon_and_onset": "across c", "lowest_plasmon_eV": 20.44, "interband_onset_eV": null, "reflectance_percent": {"450 nm": 48, "550 nm": 51, "633 nm": 55, "650 nm": 56}, "permittivity_at_633_nm": {"ε1": -1.2, "ε2": 19}, "interband_ε2": {"0.5 eV": 73, "0.75 eV": 46, "1 eV": 44, "1.25 eV": 36, "1.5 eV": 27, "2 eV": 18, "3 eV": 16, "5 eV": 9.8}, "plasmonic_quality_−ε1/ε2_at_633_nm": 0.07, "colour_CIELAB": {"L*": 77, "a*": 1, "b*": 3, "C*": 3}, "sunlight_absorbed_by_an_opaque_piece_percent": 41, "daylight_through_a_10_nm_film_percent": 25, "width_of_hyperbolic_range_eV": 0.0, "absorption_of_a_small_sphere_in_water_um2_per_um3": {"400 to 700 nm": 14, "700 to 1350 nm": 4.4}, "mean_interband_ε2_from_800_to_2500_nm": 43}, "ground_state": {"method": "r²SCAN", "program": "dft", "energy_above_hull_meV_per_atom": 34, "magnetic_order": "none"}, "notes_on_the_results": {"notes": ["The free electrons' plasma energy is 4.07 eV (4.8 across c and 1.8 along c). The plasmon is given for light polarised across c, where the crystal conducts best. That polarisation's ε₁ first rises through zero at 2.61 eV, but with an ε₂ of 16 that is too damped to count as a plasmon. The lowest zero that is sharp, or has little loss, is the plasmon at 20.44 eV.", "For light polarised across c, the ε₂ of the transitions between bands is already over 1 at 0.3 eV, the lowest energy that is looked at, so no onset is given. A clear window, in which it stays under 1 just above the plasmon, is looked for only where the plasmon lies under 5 eV.", "At 633 nm, by axis, ε is −4.6 + 18i across c and 5.4 + 19i along c. Depending on the polarisation, it reflects 58% across c and 49% along c, a contrast of 9 points.", "The absorption of a small sphere of it in water has no strong, clear peak between 0.5 and 5 eV, but rises to 51 μm² per μm³ by 5 eV. The sphere's plasmon needs ε₁ near −3.5 and a small ε₂.", "From 2.95 eV to 5.48 eV, ε₁ is negative for one polarisation and positive for another, and that is the widest of several such stretches. But to count as hyperbolic it has to be larger in size than ε₂ in both, and no such range is 0.05 eV wide. Within that stretch it comes nearest at 4.17 eV, where ε is −2.3 + 11i across c and 2.4 + 11i along c."]}, "run_times": {"this_property": ["r²SCAN single point with independent-particle optics (15 atoms, 288 k-points, 204 bands, k·p interpolation between the k-points): 3.9 min on 4 vCPUs (AMD EPYC)."]}}